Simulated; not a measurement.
{"formula": "AgGaTe2", "space_group": "I-42d", "property": "relaxed structure and ground state", "method": {"name": "vdW-DF3-opt2", "program": "VASP 6.6.1", "in_general": "The crystal is relaxed with density functional theory in VASP, a plane-wave PAW code, using vdW-DF3-opt2, a nonlocal van der Waals functional, with spin. DFT starts from a learned potential's guess (PET-MAD or PET-OMat) where that lies near the starting structure, and from the starting structure too where the guess goes far. A few collinear magnetic orders are tried wherever a moment survives, and the relaxation keeps the starting symmetry unless such an order lowers it. All this is at 0 K, for perfectly ordered crystals, without zero-point energy, spin–orbit coupling or a Hubbard U. VASP gives the energies, forces and stresses, and our own optimiser moves the atoms and the cell, with the stress corrected for the finite cutoff.", "caveats": ["Spin–orbit coupling, which is left out, may narrow or close this gap. In our tests on 257 tellurides, pooled over methods from PBE and r²SCAN to hybrids and G₀W₀, it took 0.2 eV off the gap in the median, and up to 0.6."]}, "values": {"volume_Å3_per_atom": 30.73, "density_g_per_cm3": 5.85, "formation_energy_eV_per_atom": -0.212, "band_gap_eV": 0.13, "least_direct_gap_eV": 0.13, "magnetic_order": "none"}, "structure": {"cell": {"a": 6.355, "c": 12.176}, "sites": [["Ag", "4a", 0, 0, 0], ["Ga", "4b", 0, 0, 0.5], ["Te", "8d", 0.2645, 0.25, 0.125]], "relaxed_in": "vdW-DF3-opt2", "starting_structure": "a measured one from the Crystallography Open Database", "before_relaxation": {"space_group": "I-42d", "cell": {"a": 6.288, "c": 11.94}, "sites": [["Ag", "4a", 0, 0, 0], ["Ga", "4b", 0, 0, 0.5], ["Te", "8d", 0.26, 0.25, 0.125]]}}, "measured": ["Measured at an unlisted temperature: a = 6.288 Å and c = 11.940 Å (Hahn et al., Zeitschrift für anorganische und allgemeine Chemie, 1953; COD 1509354). The relaxed volume is 4.2% larger. In the measured cell, the relaxed fractional coordinates put every atom within 0.03 Å of its measured place."], "notes_on_the_results": {"notes": ["Relaxed AgGaTe₂: space group I-42d, 8 atoms in the primitive cell, 30.73 Å³ per atom, 5.85 g/cm³", "Neighbours: Ag has 4 Te at 2.77 Å [AgTe₄ tetrahedron]. Ga has 4 Te at 2.66 Å [GaTe₄ tetrahedron]. Te has 2 Ga at 2.66 Å and 2 Ag at 2.77 Å.", "Formation energy: −0.212 eV per atom, from fcc Ag (space group Fm-3m), α-Ga (space group Cmce) and trigonal Te (space group P3_121).", "Magnetism: no moments survive from a start with parallel spins.", "Band gap (vdW-DF3-opt2): 0.13 eV, direct, at Γ. Spin–orbit coupling, which is left out, may narrow or close this gap. In our tests on 257 tellurides, pooled over methods from PBE and r²SCAN to hybrids and G₀W₀, it took 0.2 eV off the gap in the median, and up to 0.6."]}, "run_times": {"this_calculation": ["VASP, vdW-DF3-opt2 single point, 3 runs (8 atoms): from 40 s (75 k-points) to 76 s (128 k-points) on 16 vCPUs, summing to 3.1 min.", "The learned potential PET-OMat, finite-difference Hessian to precondition DFT's relaxation (8 atoms): 8 s on 4 vCPUs (Intel Xeon).", "VASP, vdW-DF3-opt2 relaxation (8 atoms, 36 k-points, 3 steps): 1.7 min on 16 vCPUs (Intel Xeon).", "VASP, vdW-DF3-opt2 single point with band energies (8 atoms, 75 k-points, bands at 67 k-points): 2.5 min on 16 vCPUs (AMD EPYC).", "Together these used 1.9 vCPU-hours."]}}